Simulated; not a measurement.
{"material": "amorphous SiO₂/largely crystalline HfO₂ with an oxide layer of 50% Nd and 50% Sc", "family": "dipole layers between amorphous silica and largely crystalline hafnia", "design": {"dopant": "Sc", "codopant": "Nd", "share": 50}, "added_cations_1e14_per_cm2": {"Nd": 3.63, "Sc": 3.63}, "method": "Learned potentials made this structure. NEP89 quenched the two films, and PET-MAD relaxed them, and then, with every mass set to 25 u, melted the middle of the stack at 5000 K, held it at 3200 K for 4.5 ps, cooled it to 1400 K in 9 ps and then to 100 K, and relaxed it. r²SCAN in our DFT code at 500 eV (PAW, Γ point, dipole correction) then relaxed it for up to 12 steps, towards 0.12 eV/Å. Atoms tagged 0 stayed where the potentials put them, and those tagged 2 moved as one body. The undoped stacks' and crystalline oxides' values were calculated beforehand in our DFT code, with the same PAW files. A threshold shift is the vacuum step of a blank, which is the same stack with a layer of HfO₂, less this stack's. The learned potential is poor for open 4f shells, so it melted La in place of Nd, and only the DFT relaxation tells the two apart. There Nd is trivalent, with its 4f electrons held in the core, so their levels are left out of the gap.", "check_against_measurements": "This method missed its check: for six elements, differences between mean shifts were 0.32 V off, where 0.25 was allowed and predicting no change gives 0.44. That supports a large change's direction, and not its size. The other quantities are unchecked. No measured shift was compared for Nd. Measured with Sc alone, in other stacks: −0.05 V for a whole film of its oxide, with fixed charge taken out (Adachi et al., ECS Transactions 11(4), 157, 2007).", "limits": "There is no silicon channel, gate metal or fixed charge, and the layer was put at the interface by hand. The potentials have no explicit long-range electrostatics. PET-MAD's energies favour large dipoles more than r²SCAN's do, so it probably exaggerates differences between layers. The slab's free faces can set its gap. The melt's height is fixed by an assumed volume for each oxide, which the added thickness mostly repeats.", "note": "This is one small glass. Its step scatters from glass to glass by 0.6 to 1.2 V, depending on the layer, so only the mean of many is a prediction. A state's shares are as our DFT code divides it among the atoms, and another division would give other shares.", "caution": "Some of these results are doubtful; see the notes after them.", "zero_of_the_shifts": "The blank only adds HfO₂ to HfO₂, which should shift nothing, yet its vacuum step lies 0.26 ± 0.05 V from that of the stack with no layer, for an unknown cause. So the zero of these shifts is unsure by about that much, and those from the blank were mostly more negative than the measured ones.", "threshold_shift_of_all_cells_V": {"mean": -0.433, "standard_error": 0.063, "cells": 128, "mean_from_the_stack_with_no_layer": -0.168}, "r2SCAN": {"vacuum_step_hafnia_less_silica_eV": -0.498, "slab_gap_eV": 4.165, "highest_filled_state_shares": {"O": 0.94, "Si": 0.02, "Hf": 0.02, "Sc": 0.01, "Nd": 0.02}, "lowest_empty_state_shares": {"O": 0.64, "Si": 0.25, "Hf": 0.03, "Sc": 0.03, "Nd": 0.05}, "threshold_shift_V": -1.061, "largest_force_left_eV_per_angstrom": 0.106, "dopants": {"Nd": {"effective_coordination_number": 4.82, "oxygen_bond_angstrom": 2.349, "share_of_its_oxygens_on_Si": 0.55, "share_of_its_oxygens_on_Hf": 0.45}, "Sc": {"effective_coordination_number": 5.07, "oxygen_bond_angstrom": 2.066, "share_of_its_oxygens_on_Si": 0.22, "share_of_its_oxygens_on_Hf": 0.72}}, "Si_O_Si_bridges": 42, "oxygens_on_one_Si": 12, "O_O_bonds": 0}, "structure_from_the_learned_potentials": {"cell_angstrom": [10.5, 10.5, 29.0], "elements": "O O Si O O O O Si Si O O Si O O O Si O O Si Si Si O O Si O O O Si O O Si Si O O O O O Si Si O O O Si Si O O Si O O Si O O O O O O O O O Si O Si Si O O O O Si Si O O Si O Hf O Hf O Hf Hf O O Hf Hf O O O O Hf O O O O O O O Hf O Hf O Hf O Hf O O Hf O O Hf O O O Hf O Hf O O O O O Hf O O O Hf O O O O Hf Hf O Hf Hf Hf O O O Hf O O O O O Hf O O O O Sc Sc O O O O Sc Nd O Nd O Nd Sc O O Nd", "tags": "01110100010100111001001000001100110001001010111011101010000110101111011111221112112122221122211211111212211122222222111112111212122112122221122211111111111111111111", "positions_angstrom": [[2.293, 9.936, 7.153], [7.749, 0.588, 9.966], [6.016, 7.842, 12.338], [2.742, 5.399, 10.728], [10.026, 10.475, 7.358], [5.672, 4.735, 15.297], [7.614, 9.796, 6.05], [3.198, 8.731, 6.559], [0.568, 2.601, 8.626], [4.622, 1.336, 12.52], [9.346, 1.275, 5.262], [4.355, 10.439, 11.75], [1.461, 1.271, 8.634], [9.196, 4.045, 5.393], [5.704, 3.798, 12.328], [6.81, 6.452, 9.683], [5.569, 6.805, 13.495], [6.15, 9.936, 8.205], [1.002, 10.329, 8.053], [7.198, 4.212, 11.827], [3.392, 6.002, 7.435], [3.493, 7.612, 7.712], [7.074, 5.026, 10.42], [0.441, 7.893, 5.759], [5.853, 1.203, 6.244], [0.282, 7.858, 7.4], [1.754, 5.787, 7.502], [6.083, 5.442, 6.701], [5.006, 9.154, 12.461], [5.082, 0.137, 10.332], [0.398, 6.431, 8.211], [9.341, 2.633, 6.182], [8.121, 7.354, 9.503], [3.822, 3.077, 10.622], [2.081, 8.043, 5.487], [0.166, 2.857, 7.084], [4.703, 9.292, 6.077], [3.038, 4.181, 9.724], [6.062, 10.117, 6.589], [10.09, 9.16, 5.177], [0.91, 2.264, 13.815], [6.029, 2.026, 8.704], [2.364, 2.714, 14.473], [9.2, 10.286, 5.953], [0.892, 9.512, 9.541], [1.554, 3.69, 9.27], [1.593, 9.269, 11.057], [9.614, 5.577, 7.615], [8.164, 4.859, 12.933], [4.373, 2.918, 12.174], [9.691, 2.5, 9.473], [6.267, 6.156, 8.144], [0.64, 9.834, 14.888], [4.55, 5.86, 6.234], [2.744, 10.328, 11.48], [10.116, 6.56, 5.247], [7.469, 5.895, 5.927], [5.995, 3.833, 6.704], [8.076, 2.392, 7.162], [6.226, 0.569, 9.342], [3.135, 9.611, 16.602], [9.087, 5.544, 6.038], [8.785, 1.776, 10.594], [3.85, 4.76, 8.405], [2.268, 7.814, 11.104], [0.654, 5.934, 12.322], [7.586, 8.3, 12.516], [1.516, 6.379, 11.067], [6.465, 2.39, 7.187], [7.884, 2.792, 11.401], [0.454, 6.539, 9.794], [5.274, 6.267, 15.04], [6.406, 5.125, 19.994], [7.992, 0.842, 19.795], [4.678, 0.564, 21.813], [8.171, 1.826, 23.392], [10.093, 7.122, 19.489], [1.236, 6.023, 19.615], [2.85, 3.207, 18.504], [6.416, 2.977, 23.821], [4.169, 4.734, 18.0], [6.467, 8.496, 17.464], [9.917, 4.412, 22.29], [6.454, 2.06, 19.491], [4.678, 5.814, 21.808], [9.924, 0.536, 23.766], [1.167, 0.569, 21.809], [4.672, 7.074, 23.389], [2.886, 7.156, 20.02], [8.78, 8.688, 16.507], [9.926, 8.227, 23.819], [8.174, 8.542, 22.006], [4.675, 8.541, 22.001], [6.426, 10.06, 20.28], [6.3, 9.833, 15.931], [4.671, 1.826, 23.392], [9.06, 2.247, 16.763], [4.514, 5.896, 19.643], [8.755, 0.228, 14.296], [4.804, 0.839, 19.672], [0.367, 9.229, 12.13], [1.168, 1.827, 23.391], [3.661, 6.475, 15.361], [1.167, 3.293, 21.999], [1.17, 7.077, 23.386], [1.279, 1.928, 17.901], [0.971, 9.758, 18.154], [9.994, 3.304, 18.179], [6.427, 0.536, 23.764], [4.67, 3.288, 21.997], [2.92, 5.784, 23.751], [9.923, 9.664, 22.293], [8.166, 5.82, 21.809], [2.919, 4.407, 22.287], [8.168, 3.292, 22.001], [1.162, 5.817, 21.806], [5.84, 7.258, 10.786], [2.864, 4.569, 20.146], [4.872, 7.481, 18.436], [7.934, 0.598, 16.074], [2.912, 9.895, 20.03], [2.921, 8.224, 23.817], [4.98, 9.975, 18.182], [3.139, 8.63, 18.432], [8.461, 4.654, 18.031], [6.421, 5.784, 23.765], [9.848, 9.945, 20.17], [6.421, 8.226, 23.823], [2.01, 5.855, 16.204], [6.426, 9.659, 22.295], [8.178, 0.569, 21.81], [1.093, 0.659, 19.652], [8.337, 5.881, 19.629], [6.419, 4.411, 22.292], [4.329, 1.994, 17.838], [9.918, 2.978, 23.819], [2.921, 0.535, 23.76], [8.172, 7.074, 23.393], [2.92, 2.976, 23.817], [0.335, 6.275, 15.225], [9.803, 1.935, 19.612], [1.173, 8.544, 21.995], [9.917, 5.785, 23.761], [2.924, 9.66, 22.292], [7.728, 7.6, 18.785], [6.369, 1.821, 15.984], [10.024, 4.624, 20.118], [1.854, 7.104, 17.767], [4.716, 0.559, 16.341], [9.535, 8.776, 18.452], [9.7, 0.881, 11.523], [2.887, 1.883, 19.983], [8.01, 10.35, 18.075], [2.989, 1.486, 15.318], [10.48, 0.515, 13.377], [10.246, 4.515, 13.778], [1.205, 4.591, 17.99], [6.278, 3.746, 17.195], [3.253, 3.349, 13.26], [8.908, 8.982, 10.699], [1.571, 0.201, 16.356], [6.213, 7.136, 16.066], [1.921, 3.96, 15.42], [9.419, 8.19, 14.538]]}, "structure_after_r2SCAN": {"cell_angstrom": [10.5, 10.5, 29.0], "elements": "O O Si O O O O Si Si O O Si O O O Si O O Si Si Si O O Si O O O Si O O Si Si O O O O O Si Si O O O Si Si O O Si O O Si O O O O O O O O O Si O Si Si O O O O Si Si O O Si O Hf O Hf O Hf Hf O O Hf Hf O O O O Hf O O O O O O O Hf O Hf O Hf O Hf O O Hf O O Hf O O O Hf O Hf O O O O O Hf O O O Hf O O O O Hf Hf O Hf Hf Hf O O O Hf O O O O O Hf O O O O Sc Sc O O O O Sc Nd O Nd O Nd Sc O O Nd", "tags": "01110100010100111001001000001100110001001010111011101010000110101111011111221112112122221122211211111212211122222222111112111212122112122221122211111111111111111111", "positions_angstrom": [[2.293, 9.936, 7.153], [7.684, 0.595, 9.981], [6.073, 7.999, 12.18], [2.771, 5.426, 10.689], [10.026, 10.475, 7.358], [5.52, 4.995, 15.094], [7.614, 9.796, 6.05], [3.198, 8.731, 6.559], [0.568, 2.601, 8.626], [4.55, 1.421, 12.492], [9.346, 1.275, 5.262], [4.291, 10.524, 11.718], [1.461, 1.271, 8.634], [9.196, 4.045, 5.393], [5.717, 3.833, 12.214], [6.902, 6.546, 9.609], [5.585, 6.896, 13.229], [6.15, 9.936, 8.205], [1.002, 10.329, 8.053], [7.208, 4.275, 11.762], [3.392, 6.002, 7.435], [3.493, 7.612, 7.712], [7.123, 5.143, 10.397], [0.441, 7.893, 5.759], [5.853, 1.203, 6.244], [0.282, 7.858, 7.4], [1.754, 5.787, 7.502], [6.083, 5.442, 6.701], [5.054, 9.283, 12.379], [4.942, 0.221, 10.26], [0.398, 6.431, 8.211], [9.341, 2.633, 6.182], [8.231, 7.398, 9.364], [3.834, 3.065, 10.524], [2.081, 8.043, 5.487], [0.166, 2.857, 7.084], [4.703, 9.292, 6.077], [3.022, 4.191, 9.702], [6.062, 10.117, 6.589], [10.09, 9.16, 5.177], [0.831, 2.575, 13.597], [6.029, 2.026, 8.704], [2.282, 3.052, 14.243], [9.2, 10.286, 5.953], [0.893, 9.493, 9.523], [1.532, 3.701, 9.276], [1.55, 9.254, 11.065], [9.614, 5.577, 7.615], [8.11, 4.929, 12.897], [4.368, 2.999, 12.075], [9.634, 2.567, 9.376], [6.267, 6.156, 8.144], [0.594, 10.097, 14.648], [4.55, 5.86, 6.234], [2.67, 10.344, 11.514], [10.116, 6.56, 5.247], [7.469, 5.895, 5.927], [5.995, 3.833, 6.704], [8.076, 2.392, 7.162], [6.166, 0.572, 9.338], [3.078, 9.983, 16.282], [9.087, 5.544, 6.038], [8.757, 1.822, 10.5], [3.85, 4.76, 8.405], [2.236, 7.813, 11.164], [0.654, 5.843, 12.291], [7.652, 8.448, 12.389], [1.517, 6.354, 11.075], [6.465, 2.39, 7.187], [7.903, 2.847, 11.339], [0.479, 6.542, 9.787], [5.177, 6.516, 14.783], [6.308, 5.543, 19.627], [7.904, 1.285, 19.447], [4.582, 1.035, 21.453], [8.074, 2.296, 23.032], [9.998, 7.544, 19.116], [1.143, 6.459, 19.269], [2.762, 3.626, 18.172], [6.32, 3.448, 23.461], [4.084, 5.158, 17.666], [6.394, 8.872, 17.073], [9.82, 4.882, 21.93], [6.376, 2.506, 19.121], [4.582, 6.284, 21.448], [9.827, 1.006, 23.406], [1.071, 1.04, 21.449], [4.576, 7.544, 23.029], [2.795, 7.602, 19.685], [8.639, 9.066, 16.203], [9.83, 8.697, 23.459], [8.078, 9.012, 21.646], [4.579, 9.011, 21.641], [6.342, 10.515, 19.917], [6.245, 10.229, 15.564], [4.575, 2.297, 23.032], [9.132, 2.694, 16.264], [4.422, 6.334, 19.295], [8.729, 0.561, 13.965], [4.718, 1.267, 19.313], [0.261, 9.229, 12.06], [1.072, 2.297, 23.031], [3.568, 6.822, 15.011], [1.071, 3.764, 21.64], [1.074, 7.548, 23.026], [1.211, 2.334, 17.575], [0.888, 10.166, 17.84], [9.914, 3.723, 17.793], [6.331, 1.006, 23.404], [4.574, 3.758, 21.637], [2.824, 6.255, 23.392], [9.827, 10.134, 21.933], [8.07, 6.29, 21.449], [2.823, 4.878, 21.927], [8.072, 3.763, 21.642], [1.066, 6.288, 21.446], [5.946, 7.47, 10.616], [2.764, 5.02, 19.791], [4.799, 7.904, 18.101], [7.886, 0.993, 15.728], [2.844, 10.354, 19.67], [2.824, 8.694, 23.458], [4.935, 10.396, 17.83], [3.078, 9.044, 18.109], [8.322, 5.017, 17.686], [6.325, 6.255, 23.405], [9.746, 10.397, 19.819], [6.324, 8.696, 23.463], [1.931, 6.234, 15.904], [6.33, 10.13, 21.935], [8.082, 1.039, 21.451], [1.001, 1.092, 19.306], [8.241, 6.297, 19.265], [6.323, 4.881, 21.932], [4.255, 2.42, 17.522], [9.822, 3.448, 23.459], [2.824, 1.005, 23.4], [8.076, 7.544, 23.033], [2.823, 3.446, 23.457], [0.186, 6.599, 15.017], [9.697, 2.376, 19.219], [1.077, 9.014, 21.635], [9.821, 6.256, 23.402], [2.828, 10.13, 21.932], [7.634, 8.027, 18.454], [6.339, 2.214, 15.75], [9.929, 5.069, 19.756], [1.794, 7.513, 17.428], [4.673, 0.959, 16.018], [9.434, 9.198, 18.112], [9.779, 0.898, 11.272], [2.793, 2.336, 19.661], [7.992, 10.835, 17.709], [2.905, 1.831, 15.079], [10.482, 0.766, 13.158], [10.091, 4.66, 13.842], [1.112, 5.013, 17.644], [6.151, 4.094, 17.008], [3.239, 3.583, 13.058], [8.925, 9.08, 10.566], [1.506, 0.561, 16.074], [6.104, 7.458, 15.752], [1.843, 4.306, 15.174], [9.412, 8.489, 14.275]]}, "notes_on_the_results": {"known_limit": "Where our DFT code holds a lanthanide's 4f shell in the core, it uses pslibrary's PAW files with an added f projector. That projector was set by agreement with VASP, so a repeat in VASP isn't wholly independent. "}, "run_times": ["melt and quench of 2 cells with the learned potential PET-MAD, 64 runs (164 atoms): 2,202 to 6,378 s each on 4 vCPUs (AMD EPYC, Intel Xeon).", "r²SCAN relaxation in our DFT code, 128 runs (164 atoms): 132 to 704 s each on 16 vCPUs (AMD EPYC, Intel Xeon).", "HSE06 single point in our DFT code, 4 runs (164 atoms): 435 to 778 s each on 16 vCPUs (AMD EPYC)."]}